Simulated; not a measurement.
{"formula": "TiCu3Au4", "space_group": "Pmma", "property": "electric field gradients and quadrupole couplings", "method": {"name": "r²SCAN", "program": "dft", "known_error": "These runs use's own PAW data, which differ from the ground state's."}, "notes": ["The gradients are for atoms at rest. Vzz is the tensor's principal value of largest size. A coupling is the size of eQVzz/h, for the isotope's tabulated quadrupole moment Q (Stone, IAEA, INDC(NDS)-0833, 2021). A site's number counts its element's sites in the structure's order.", "Spin–orbit coupling is left out, which can move the gradients at and beside Au. In our tests it moved some heavy elements' by next to nothing, and Bi's in Bi₂Se₃ by over half."], "caution": "Some of these results are doubtful; see the notes after them.", "structure": {"cell": {"a": 9.08, "b": 5.726, "c": 4.638}, "sites": [["Ti", "2a", 0, 0, 0], ["Cu", "2b", 0, 0.5, 0], ["Cu", "2e", 0.25, 0, 0.383], ["Cu", "2f", 0.25, 0.5, 0.389], ["Au", "4h", 0, 0.2545, 0.5], ["Au", "4k", 0.25, 0.2541, 0.8961]], "relaxed_in": "r²SCAN", "starting_structure": "a calculated one from the Alexandria database"}, "values": {"sites": {"Ti": {"Vzz_1e21_V_per_m2": -0.07, "asymmetry": 0.27, "isotope": "49Ti", "quadrupole_coupling_size_MHz": 0.419, "highest_NQR_line_MHz": 0.089}, "Cu1": {"Vzz_1e21_V_per_m2": 2.39, "asymmetry": 0.08, "isotope": "63Cu", "quadrupole_coupling_size_MHz": 12.7, "highest_NQR_line_MHz": 6.36}, "Cu2": {"Vzz_1e21_V_per_m2": 0.95, "asymmetry": 0.43, "isotope": "63Cu", "quadrupole_coupling_size_MHz": 5.08, "highest_NQR_line_MHz": 2.62}, "Cu3": {"Vzz_1e21_V_per_m2": 1.03, "asymmetry": 0.64, "isotope": "63Cu", "quadrupole_coupling_size_MHz": 5.49, "highest_NQR_line_MHz": 2.93}, "Au1": {"Vzz_1e21_V_per_m2": 6.77, "asymmetry": 0.16, "Vzz_axis": "at 36° to its shortest bond (to Cu)", "isotope": "197Au", "quadrupole_coupling_size_MHz": 89.5, "highest_NQR_line_MHz": 44.9}, "Au2": {"Vzz_1e21_V_per_m2": 5.8, "asymmetry": 0.41, "Vzz_axis": "along a", "isotope": "197Au", "quadrupole_coupling_size_MHz": 76.7, "highest_NQR_line_MHz": 39.4}}}, "ground_state": {"method": "r²SCAN", "program": "dft", "energy_above_hull_meV_per_atom": 55, "magnetic_order": "none"}, "notes_on_the_results": {"notes": ["By Löwdin's projections in the DFT code, Au1's d orbitals hold 9.68 electrons, and dxy + dx²−y² − (dxz + dyz)/2 − dz² is +0.04, with z along the axis of Vzz; Au2's d orbitals hold 9.68 electrons, and dxy + dx²−y² − (dxz + dyz)/2 − dz² is +0.06, with z along the axis of Vzz. These counts move charge from anions to cations, so they compare only between sites with like neighbours, and to about 0.03 electron. A positive imbalance makes Vzz more positive, but uneven p orbitals, which aren't counted, often outweigh it.", "The gradient at Au1 and Au2 is less sure than the known error says. Those of linear gold(I) were 11 to 38% too small, and those of square-planar gold(III) up to 1.9 mm/s off, most of all where the measured one is near zero.", "At Ti, Cu1, Cu2 and Cu3, a coarser mesh of k-points may change the gradient by up to a quarter, or by 0.04 × 10²¹ V/m² where it is small."]}, "run_times": {"this_property": ["r²SCAN single point with electric field gradients (16 atoms, 792 k-points): 2.3 min on 4 vCPUs (Intel Xeon).", "r²SCAN single point with electric field gradients on a coarser k-mesh as a check (16 atoms, 378 k-points): 2.2 min on 4 vCPUs (Intel Xeon).", "r²SCAN single point (16 atoms, 378 k-points): 35 s on 16 vCPUs (Intel Xeon).", "Together these used 27 vCPU-minutes."]}}